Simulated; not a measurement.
{"formula": "Ag3AsS4", "space_group": "I-42m", "property": "surface energy and band edges", "of": {"face": "(1 1 2)", "terminations": ["half a plane of S, with Ag3As at 2.20 Å beneath it as cut", "half a plane of S, with 3 S at 0.33 Å beneath it as cut"]}, "method": {"name": "r²SCAN on a slab", "program": "dft"}, "notes": ["The cut leaves half of one plane on each side, and a face that ends in a whole plane can have very different values.", "The cut breaks 8.1 Ag–S (2.53 to 2.59 Å) and 0.9 As–S (2.20 Å) bonds per nm², for the two new faces together.", "The slab's two sides differ, so its energy and stress are their means, and any pair of numbers is in the order of the terminations.", "The slab is bare and stoichiometric. A learned potential (PET-OMat) chose its cut.", "The remaining notes are on the crystal's structure and ground state.", "r²SCAN puts Cu's and Ag's filled d levels too high, so such a compound's gap is typically 0.6 to 1.1 eV too narrow, and can close."], "caution": "Some of these results are doubtful; see the notes after them.", "structure": {"cell": {"a": 5.726, "c": 11.098}, "sites": [["Ag", "2a", 0, 0, 0], ["Ag", "4d", 0, 0.5, 0.25], ["As", "2b", 0, 0, 0.5], ["S", "8i", 0.222, 0.222, 0.3851]], "relaxed_in": "r²SCAN", "starting_structure": "a calculated one from the Open Quantum Materials Database", "slab": {"atoms": 96, "thickness_A": 19.6, "surface_cell": {"a": 8.1, "b": 13.74, "gamma": 90.0}}}, "values": {"mean_surface_energy_J_per_m2": null, "ionisation_energy_eV": null, "electron_affinity_eV": null}, "ground_state": {"method": "r²SCAN", "program": "dft", "energy_above_hull_meV_per_atom": 10, "magnetic_order": "none"}, "notes_on_the_results": {"notes": ["As cut, the slab has an electric field inside, from a polar cut or from charge that passes between its sides, and it wasn't relaxed. Another termination of this face needn't have one. Such a field tilts a slab's levels, and makes its energy depend on its thickness. So its figures are unreliable, and none is given as a value.", "The remaining notes are on the crystal's structure and ground state.", "The crystal lies 10 meV per atom above another structure of this formula, a measured one (COD 1509825) in space group Pmn2_1."], "on_the_method": {"known_error": "None applies, since it gives no value."}}, "run_times": {"this_property": ["The learned potential PET-OMat, first guess at the structure, which DFT may not use (8 atoms): 9 s on 4 vCPUs (AMD EPYC).", "The learned potential PET-OMat, screening and relaxations of candidate slabs, 3 runs (at most 128 atoms): from 74 s (1 face) to 6.2 min (13 faces) on 16 vCPUs (AMD EPYC), summing to 8.9 min.", "r²SCAN relaxation in a fixed cell, 5 runs (cell with vacuum): from 15 s (24 atoms, 16 k-points, 4 steps) to 71 s (48 atoms, 12 k-points, 9 steps) on 16 vCPUs (AMD EPYC), summing to 3.6 min.", "r²SCAN single point, 6 runs: from 17 s (24 atoms, 9 k-points, cell with vacuum) to 57 s (16 atoms, 132 k-points) on 4 vCPUs (AMD EPYC), summing to 3.5 min.", "r²SCAN single point, 8 runs: from 19 s (32 atoms, 25 k-points, cell with vacuum) to 5.3 min (96 atoms, 28 k-points, cell with vacuum) on 16 vCPUs, summing to 12 min.", "r²SCAN single point with band energies, 2 runs (cell with vacuum): 47 s (32 atoms, 25 k-points, bands at 28 k-points) and 79 s (48 atoms, 20 k-points, bands at 16 k-points) on 16 vCPUs.", "r²SCAN single point with band energies, 2 runs (8 atoms, bands at 1 k-point): 7 s (75 k-points) and 10 s (5×5×5 k-mesh) on 4 vCPUs (AMD EPYC).", "HSE06 single point with band energies (8 atoms, 75 k-points, bands at 3 k-points): 29 s on 16 vCPUs (Intel Xeon).", "HSE06 single point (24 atoms, 9 k-points, cell with vacuum): 43 s on 16 vCPUs (AMD EPYC).", "Together these used 7.6 vCPU-hours.", "These runs were for 4 cuts of its faces together."]}}